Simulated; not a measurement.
{"formula": "SrCo2GeN", "space_group": "Cmcm", "property": "magnetocrystalline anisotropy and orbital moments", "method": {"name": "r²SCAN with spin–orbit coupling, in the projected form, by second variation, summed by tetrahedra, without the spins' canting", "program": "dft", "known_error": "On 20 ferromagnetic metals in our tests, given their measured structures and orders, it had the measured easy direction for 16 and the anisotropy constant within a factor of two for 10, but another order can reverse its sign. r²SCAN has no unique form for spins that can tilt. On 60 random magnets with small cells, in the DFT code but with smearing, older PAW data and coarser k-meshes, the spin–orbit part in its multicollinear form, which we trust less, differed from the projected form's by a median of 21%, and had the other sign for 6."}, "notes": ["In the calculated order, spins are opposed in all of the Co–Co pairs at 2.65 Å and in none at 2.92 Å. The real crystal's pattern can be another.", "The anisotropy is for 0 K, and includes the dipolar energy. We haven't tested the orbital moments against measurements.", "The remaining notes are on the crystal's structure and ground state.", "r²SCAN can give a metal moments that are too large, or that the real one lacks, and can choose the wrong order.", "r²SCAN puts the magnetic metals Cr, Fe and Co too low in energy beside many of their compounds, so this crystal's energy above the hull may be too high."], "structure": {"cell": {"a": 3.903, "b": 10.912, "c": 6.89}, "sites": [["Sr", "4c", 0, 0.449, 0.25], ["Co", "8f", 0, 0.1574, 0.0575], ["Ge", "4c", 0, 0.7279, 0.25], ["N", "4a", 0, 0, 0]], "relaxed_in": "r²SCAN", "starting_structure": "a calculated one from the Alexandria database"}, "values": {"anisotropy_constant_MJ_per_m3": 0.073, "anisotropy_energy_meV_per_magnetic_atom": 0.017, "easy_axis": "c", "hard_axis": "a", "direction_is_clear_of_the_k_point_error": true, "orbital_moments_μB": {"spins along c": {"Co": 0.072}, "spins along b": {"Co": 0.048}}}, "ground_state": {"method": "r²SCAN", "program": "dft", "energy_above_hull_meV_per_atom": 38, "magnetic_order": "antiferromagnetic"}, "notes_on_the_results": {"notes": ["Spin–orbit coupling is added to the collinear state by second variation. In r²SCAN the spin moments within atomic spheres are Co ±1.27 μB.", "The easiest direction is c. Spins along b cost 0.0167 meV per magnetic atom more, and along a, the hardest, 0.0280. The barrier between the first two is K = 0.073 MJ/m³, to within about 0.019 from the k-points and how they are summed.", "In meV per magnetic atom, the energy along b less that along c is made of +0.0246 from spin–orbit coupling in second variation with smearing, +0.0026 from removing the smearing and −0.0105 from the dipolar fields between the atoms (without a sample's shape). Half the change in each element's spin–orbit energy is Sr +0.0095, Co −0.0178, Ge +0.0287, N +0.0069. That splits what two elements cause together equally between them, and would add up to the first part if second order were exact.", "Orbital moments are means over a site's atoms, projected on orthogonalised (Löwdin) atomic orbitals, in second variation, and positive where parallel to the atom's spin.", "The dipolar part is summed over the spin density of the run without spin–orbit coupling. It leaves out each atom's field on itself, taking an atom to be all the points that lie nearest to it. With touching spheres as the atoms, it would be −0.0093 meV per magnetic atom, in place of −0.0105.", "In its projected form, r²SCAN sees the spin density only along the direction that is being tested, so a tilt of the spins away from that direction has no exchange field. Symmetry lets the spins cant when they lie along some of these directions. The projected form leaves out the energy of that canting, which can exceed the whole anisotropy, and reverse its sign.", "The finest k-mesh has 1,152 points. The directions' energies are summed on it by tetrahedra, which have no smearing but converge more slowly with the k-mesh. The density, the spin and orbital moments and the elements' shares have a Gaussian smearing of 0.1 eV. The PAW data and the cutoff, of 561 eV, are the defaults of the DFT code."]}, "run_times": {"this_property": ["r²SCAN single point (20 atoms, 144 k-points, spin-polarised): 34 s on 8 vCPUs (Intel Xeon).", "NumPy and SciPy, dipolar sum over the spin density: 7 s on 8 vCPUs (Intel Xeon).", "r²SCAN single point with force-theorem magnetic anisotropy, continued from the converged state (20 atoms, 144 k-points, 1,152-point k-mesh for the non-self-consistent bands, spin-polarised): 8.2 min on 8 vCPUs (Intel Xeon).", "Together these used 71 vCPU-minutes."]}}